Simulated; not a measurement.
{"formula": "Sr3V2O8", "space_group": "R-3m", "property": "spin–orbit splittings at the band edges", "method": {"name": "r²SCAN with spin–orbit coupling", "program": "dft", "known_error": "In our tests on 11 semiconductors with no atom heavier than tellurium, r²SCAN's split-off energies were typically 5% under the measured ones (in Carrier and Wei, arXiv:cond-mat/0403409), while its gaps are usually too narrow, and its spin splittings have had only one test against measurement (Sakano et al., arXiv:1205.3005)."}, "notes": ["The bands, and so the gap, were made self-consistent with spin–orbit coupling, with no atom moved.", "The crystal has an inversion, which with time reversal keeps every level twofold, so no band's spins are split.", "Coordinates of k are in the reciprocal axes of the conventional cell.", "The remaining notes are on the crystal's structure and ground state.", "In our tests on thirteen oxides of pentavalent V, the gap in r²SCAN was from 13% narrower than the measured one to 30% wider, and more often wider."], "structure": {"cell": {"a": 5.609, "c": 20.119}, "sites": [["Sr", "3a", 0, 0, 0], ["Sr", "6c", 0, 0, 0.202], ["V", "6c", 0, 0, 0.4061], ["O", "6c", 0, 0, 0.322], ["O", "18h", 0.1659, 0.8341, 0.5652]], "relaxed_in": "r²SCAN", "starting_structure": "a measured one from the Crystallography Open Database"}, "values": {"r²SCAN_gap_without_the_coupling_eV": 4.1, "r²SCAN_gap_with_the_coupling_eV": 4.09, "valence_top_at": "zone-boundary point k = (0, 0, 1.5)", "conduction_bottom_at": "zone-boundary point k = (0.5, 0, 0.5)", "valence_spin_splitting_meV": 0, "valence_spin_splitting_coefficient_α_eV_Å": 0, "conduction_spin_splitting_meV": 0, "conduction_spin_splitting_coefficient_α_eV_Å": 0}, "measured": ["Measured: band gap 3.45 eV (powder, 295 K, UV-visible diffuse reflectance).", "Measured: optical gap 3.75 eV (powder, diffuse reflectance edge)."], "ground_state": {"method": "r²SCAN", "program": "dft", "energy_above_hull_meV_per_atom": 0, "magnetic_order": "none"}, "notes_on_the_results": {"notes": ["Without the coupling, neither edge is a threefold level that lies clear of the other bands, so no split-off energy is given."]}, "run_times": {"this_property": ["r²SCAN+SOC single point with band energies (13 atoms, 4×4×4 k-mesh, with a search for the band edges): 52 s on 16 vCPUs (AMD EPYC)."]}}